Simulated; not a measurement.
{"formula": "Na2AgPbF8", "space_group": "Cmmm", "property": "Bader charges", "method": {"name": "r²SCAN, with Bader's analysis of the density", "program": "our DFT code", "known_error": "In our tests on over 100 crystals, our DFT code's and VASP's mean charges of an element differed by 0.01 e in the median, and by about 0.3 e at most, in perchlorates, where our DFT code's match a calculation with all the electrons."}, "notes": ["A Bader charge is not an oxidation state: in a salt it's usually smaller, and in an alloy it also counts how the atoms share the space.", "Our own script averages the atoms' charges, and gives any maximum of the density on a bond between two like atoms of a non-metal or metalloid to those atoms.", "The values leave out spin–orbit coupling.", "The remaining notes are on the crystal's structure and ground state.", "r²SCAN can choose the wrong magnetic order, or give one to a crystal that really has none."], "caution": "The crystal's structure or ground state is in some doubt; see the notes after the results.", "structure": {"cell": {"a": 6.941, "b": 7.295, "c": 7.078}, "sites": [["Na", "4k", 0, 0, 0.2414], ["Ag", "2b", 0.5, 0, 0], ["Pb", "2c", 0.5, 0, 0.5], ["F", "4g", 0.2104, 0, 0], ["F", "4h", 0.2035, 0, 0.5], ["F", "8n", 0, 0.3114, 0.278]], "relaxed_in": "r²SCAN", "starting_structure": "a calculated one from the Alexandria database"}, "values": {"mean_charges_e": {"Na": 0.91, "Ag": 1.28, "Pb": 2.5, "F": -0.7}, "mean_basin_volumes_Å3": {"Na": 8.1, "Ag": 16.7, "Pb": 13.1, "F": 16.6}}, "ground_state": {"method": "r²SCAN", "program": "our DFT code", "energy_above_hull_meV_per_atom": 32, "magnetic_order": "antiferromagnetic"}, "notes_on_the_results": {"notes": ["The remaining notes are on the crystal's structure and ground state.", "The crystal's relaxation began in space group P-1 with 12 atoms in the primitive cell, and ended within 0.03 Å of the higher symmetry of space group Cmmm.", "Without a U, the gap in r²SCAN of a compound with moments on an open d shell can be several times too narrow."]}, "run_times": {"this_property": ["Our DFT code, r²SCAN single point with Bader charges (24 atoms, 120 k-points, spin-polarised): 44 s on 16 vCPUs (Intel Xeon)."]}}